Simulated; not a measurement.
{"material": "amorphous Ba₀.₈Be₀.₂O₁ on GaN", "family": "amorphous insulators on GaN and silicon carbide", "design": {"channel": "GaN", "host": "Ba", "guest": "Be", "share": 0.2, "nitrogen": 0}, "what": "one periodic stack of amorphous Ba₀.₈Be₀.₂O₁ and GaN(0001), with two interfaces", "formula": "Ba40Be10Ga120H18N120O59", "method": "Quenched from the melt with the learned potential PET-MAD, and partly relaxed in r²SCAN with the channel's inner planes held. The barriers use this stack's line-up, HSE06 edges for the channel, and dielectric-dependent PBE0 edges for the vibrating glass. The channel is two mirrored halves, whose backs are capped with hydrogen and face each other across a gap.", "check_against_measurements": {"summary": "Barriers for holes were compared with 18 photoemission values from three groups, mostly of simple oxides on GaN. A change of insulator within one group's values was 0.63 eV off, against 1.03 eV for predicting no change, but among the metal oxides alone it was hardly better than predicting no change. Barriers for electrons failed the same check (1.6 eV off, no better than no change), and oxynitrides, the interface's own dipole and the other properties are unchecked.", "properties": {"barrier for holes": {"bar": "missed, with an error in a change of 0.63 eV, where 0.5 was allowed and predicting no change gives 1.03", "least_change_taken_as_resolved": "0.65 eV"}}, "failed": {"barrier for electrons": "an error in a change of 1.63 eV, against a bar of 0.50 and 1.60 for predicting no change"}}, "known_limit": "Against 12 measured cases on GaN and SiC, ten of this method's conduction edges were within about 0.8 eV, as often high as low. MgO's was about 3 eV too low, and that of an oxide of Al and Ti 1.5 eV too high. So a change in the barrier for electrons between insulators was no better than predicting none.", "caveats": ["By our own rule, a cell is partly crystallised if its cations' strongest Bragg peak is over half a perfect crystal's. Glassy ones have 0.15 to 0.4 of it, and some lie between.", "The hybrid's gaps of these glasses can miss those of real films by about 2 eV either way. Silica's is 9.9 eV against a measured 8.9 (Afanas'ev and Stesmans, 2000), and MgO's barriers on GaN are 2.3 eV for holes and 0.1 for electrons, against a measured 1.2 and 2.8 (Supardan and colleagues, 2019)."], "quench_ps": 13.8, "partly_crystallised": false, "strongest_bragg_peak_of_the_cations": 0.255, "barriers_ev": {"electrons": 1.119, "holes": -0.268}, "r2scan_gap_at_one_k_point_ev": 1.385, "largest_force_left_ev_angstrom": 0.108, "structure_from_learned_potential": {"lattice_angstrom": [[9.567, 5.524, 0.0], [-9.567, 5.524, 0.0], [0.0, 0.0, 52.97]], "sites_fractional": [["Ga", 0.9999, 0.496, 0.5311], ["Ga", 0.164, 0.8327, 0.5276], ["Ga", 0.9989, 0.9999, 0.5209], ["Ga", 0.1649, 0.3381, 0.5313], ["Ga", 0.3336, 0.6673, 0.5188], ["Ga", 0.3336, 0.1675, 0.5304], ["Ga", 0.5031, 0.5058, 0.533], ["Ga", 0.6669, 0.8362, 0.5313], ["Ga", 0.4948, 0.9965, 0.5296], ["Ga", 0.6678, 0.331, 0.5345], ["Ga", 0.8355, 0.6649, 0.5306], ["Ga", 0.8424, 0.1707, 0.5292], ["N", 0.1639, 0.6664, 0.5169], ["N", 0.3307, 0.0008, 0.5166], ["N", 0.1675, 0.1704, 0.5181], ["N", 0.3351, 0.4992, 0.5174], ["N", 0.5017, 0.8352, 0.5165], ["N", 0.5015, 0.3359, 0.52], ["N", 0.6696, 0.6695, 0.5189], ["N", 0.8316, 0.9991, 0.5164], ["N", 0.6669, 0.1641, 0.5194], ["N", 0.8326, 0.4964, 0.519], ["N", 0.9986, 0.8321, 0.5161], ["N", 0.0042, 0.3371, 0.5161], ["Ga", 0.1625, 0.6656, 0.4794], ["Ga", 0.3336, 0.0008, 0.4803], ["Ga", 0.1697, 0.1698, 0.4801], ["Ga", 0.334, 0.4958, 0.48], ["Ga", 0.5039, 0.8373, 0.4794], ["Ga", 0.5019, 0.3344, 0.4822], ["Ga", 0.6669, 0.6667, 0.4818], ["Ga", 0.8305, 0.0001, 0.4795], ["Ga", 0.6671, 0.1679, 0.4818], ["Ga", 0.8323, 0.4982, 0.4818], ["Ga", 0.9989, 0.8306, 0.4792], ["Ga", 0.0007, 0.3341, 0.4804], ["N", 0.0, 0.5, 0.4686], ["N", 0.1667, 0.8333, 0.4686], ["N", 0.0, 0.0, 0.4686], ["N", 0.1667, 0.3333, 0.4686], ["N", 0.3333, 0.6667, 0.4686], ["N", 0.3333, 0.1667, 0.4686], ["N", 0.5, 0.5, 0.4686], ["N", 0.6667, 0.8333, 0.4686], ["N", 0.5, 0.0, 0.4686], ["N", 0.6667, 0.3333, 0.4686], ["N", 0.8333, 0.6667, 0.4686], ["N", 0.8333, 0.1667, 0.4686], ["Ga", 0.0, 0.5, 0.4316], ["Ga", 0.1667, 0.8333, 0.4316], ["Ga", 0.0, 0.0, 0.4316], ["Ga", 0.1667, 0.3333, 0.4316], ["Ga", 0.3333, 0.6667, 0.4316], ["Ga", 0.3333, 0.1667, 0.4316], ["Ga", 0.5, 0.5, 0.4316], ["Ga", 0.6667, 0.8333, 0.4316], ["Ga", 0.5, 0.0, 0.4316], ["Ga", 0.6667, 0.3333, 0.4316], ["Ga", 0.8333, 0.6667, 0.4316], ["Ga", 0.8333, 0.1667, 0.4316], ["N", 0.1667, 0.6667, 0.4195], ["N", 0.3333, 1.0, 0.4195], ["N", 0.1667, 0.1667, 0.4195], ["N", 0.3333, 0.5, 0.4195], ["N", 0.5, 0.8333, 0.4195], ["N", 0.5, 0.3333, 0.4195], ["N", 0.6667, 0.6667, 0.4195], ["N", 0.8333, 1.0, 0.4195], ["N", 0.6667, 0.1667, 0.4195], ["N", 0.8333, 0.5, 0.4195], ["N", 0.0, 0.8333, 0.4195], ["N", 1.0, 0.3333, 0.4195], ["Ga", 0.1667, 0.6667, 0.3826], ["Ga", 0.3333, 1.0, 0.3826], ["Ga", 0.1667, 0.1667, 0.3826], ["Ga", 0.3333, 0.5, 0.3826], ["Ga", 0.5, 0.8333, 0.3826], ["Ga", 0.5, 0.3333, 0.3826], ["Ga", 0.6667, 0.6667, 0.3826], ["Ga", 0.8333, 1.0, 0.3826], ["Ga", 0.6667, 0.1667, 0.3826], ["Ga", 0.8333, 0.5, 0.3826], ["Ga", 0.0, 0.8333, 0.3826], ["Ga", 1.0, 0.3333, 0.3826], ["N", 0.0, 0.5, 0.3705], ["N", 0.1667, 0.8333, 0.3705], ["N", 0.0, 0.0, 0.3705], ["N", 0.1667, 0.3333, 0.3705], ["N", 0.3333, 0.6667, 0.3705], ["N", 0.3333, 0.1667, 0.3705], ["N", 0.5, 0.5, 0.3705], ["N", 0.6667, 0.8333, 0.3705], ["N", 0.5, 0.0, 0.3705], ["N", 0.6667, 0.3333, 0.3705], ["N", 0.8333, 0.6667, 0.3705], ["N", 0.8333, 0.1667, 0.3705], ["Ga", 0.0, 0.5, 0.3336], ["Ga", 0.1667, 0.8333, 0.3336], ["Ga", 0.0, 0.0, 0.3336], ["Ga", 0.1667, 0.3333, 0.3336], ["Ga", 0.3333, 0.6667, 0.3336], ["Ga", 0.3333, 0.1667, 0.3336], ["Ga", 0.5, 0.5, 0.3336], ["Ga", 0.6667, 0.8333, 0.3336], ["Ga", 0.5, 0.0, 0.3336], ["Ga", 0.6667, 0.3333, 0.3336], ["Ga", 0.8333, 0.6667, 0.3336], ["Ga", 0.8333, 0.1667, 0.3336], ["N", 0.1667, 0.6667, 0.3215], ["N", 0.3333, 1.0, 0.3215], ["N", 0.1667, 0.1667, 0.3215], ["N", 0.3333, 0.5, 0.3215], ["N", 0.5, 0.8333, 0.3215], ["N", 0.5, 0.3333, 0.3215], ["N", 0.6667, 0.6667, 0.3215], ["N", 0.8333, 1.0, 0.3215], ["N", 0.6667, 0.1667, 0.3215], ["N", 0.8333, 0.5, 0.3215], ["N", 0.0, 0.8333, 0.3215], ["N", 1.0, 0.3333, 0.3215], ["H", 0.3333, 1.0, 0.3022], ["H", 0.1667, 0.1667, 0.3022], ["H", 0.3333, 0.5, 0.3022], ["H", 0.5, 0.8333, 0.3022], ["H", 0.6667, 0.6667, 0.3022], ["H", 0.6667, 0.1667, 0.3022], ["H", 0.8333, 0.5, 0.3022], ["H", 0.0, 0.8333, 0.3022], ["H", 1.0, 0.3333, 0.3022], ["Ga", 0.0042, 0.5036, 0.9979], ["Ga", 0.1658, 0.8286, 0.9991], ["Ga", 0.0077, 0.0018, 0.0097], ["Ga", 0.158, 0.3237, 0.9964], ["Ga", 0.3307, 0.6692, 0.9978], ["Ga", 0.3415, 0.1676, 0.999], ["Ga", 0.4986, 0.5102, 0.9963], ["Ga", 0.6767, 0.8526, 0.0006], ["Ga", 0.4997, 0.9995, 0.0076], ["Ga", 0.6745, 0.3411, 0.9968], ["Ga", 0.8321, 0.6822, 0.9983], ["Ga", 0.8186, 0.1439, 0.0021], ["N", 0.1669, 0.6656, 0.0125], ["N", 0.331, 0.9965, 0.0127], ["N", 0.1754, 0.1702, 0.0123], ["N", 0.3246, 0.4969, 0.0096], ["N", 0.5004, 0.8321, 0.0125], ["N", 0.5057, 0.3415, 0.0098], ["N", 0.6628, 0.6755, 0.0113], ["N", 0.8424, 0.9996, 0.0164], ["N", 0.6658, 0.17, 0.0125], ["N", 0.8376, 0.5109, 0.0098], ["N", 0.0048, 0.8336, 0.0133], ["N", 0.9887, 0.3242, 0.0097], ["Ga", 0.1669, 0.666, 0.0487], ["Ga", 0.3305, 0.9993, 0.0498], ["Ga", 0.1711, 0.1711, 0.0497], ["Ga", 0.3325, 0.4997, 0.0473], ["Ga", 0.4991, 0.83, 0.0498], ["Ga", 0.5021, 0.336, 0.0475], ["Ga", 0.6657, 0.6667, 0.0483], ["Ga", 0.8325, 0.9995, 0.052], ["Ga", 0.6683, 0.1701, 0.0499], ["Ga", 0.8346, 0.5017, 0.0475], ["Ga", 0.0001, 0.8298, 0.0501], ["Ga", 0.9998, 0.3335, 0.0478], ["N", 0.0, 0.5, 0.0611], ["N", 0.1667, 0.8333, 0.0611], ["N", 0.0, 0.0, 0.0611], ["N", 0.1667, 0.3333, 0.0611], ["N", 0.3333, 0.6667, 0.0611], ["N", 0.3333, 0.1667, 0.0611], ["N", 0.5, 0.5, 0.0611], ["N", 0.6667, 0.8333, 0.0611], ["N", 0.5, 0.0, 0.0611], ["N", 0.6667, 0.3333, 0.0611], ["N", 0.8333, 0.6667, 0.0611], ["N", 0.8333, 0.1667, 0.0611], ["Ga", 0.0, 0.5, 0.0981], ["Ga", 0.1667, 0.8333, 0.0981], ["Ga", 0.0, 0.0, 0.0981], ["Ga", 0.1667, 0.3333, 0.0981], ["Ga", 0.3333, 0.6667, 0.0981], ["Ga", 0.3333, 0.1667, 0.0981], ["Ga", 0.5, 0.5, 0.0981], ["Ga", 0.6667, 0.8333, 0.0981], ["Ga", 0.5, 0.0, 0.0981], ["Ga", 0.6667, 0.3333, 0.0981], ["Ga", 0.8333, 0.6667, 0.0981], ["Ga", 0.8333, 0.1667, 0.0981], ["N", 0.1667, 0.6667, 0.1101], ["N", 0.3333, 1.0, 0.1101], ["N", 0.1667, 0.1667, 0.1101], ["N", 0.3333, 0.5, 0.1101], ["N", 0.5, 0.8333, 0.1101], ["N", 0.5, 0.3333, 0.1101], ["N", 0.6667, 0.6667, 0.1101], ["N", 0.8333, 1.0, 0.1101], ["N", 0.6667, 0.1667, 0.1101], ["N", 0.8333, 0.5, 0.1101], ["N", 0.0, 0.8333, 0.1101], ["N", 1.0, 0.3333, 0.1101], ["Ga", 0.1667, 0.6667, 0.1471], ["Ga", 0.3333, 1.0, 0.1471], ["Ga", 0.1667, 0.1667, 0.1471], ["Ga", 0.3333, 0.5, 0.1471], ["Ga", 0.5, 0.8333, 0.1471], ["Ga", 0.5, 0.3333, 0.1471], ["Ga", 0.6667, 0.6667, 0.1471], ["Ga", 0.8333, 1.0, 0.1471], ["Ga", 0.6667, 0.1667, 0.1471], ["Ga", 0.8333, 0.5, 0.1471], ["Ga", 0.0, 0.8333, 0.1471], ["Ga", 1.0, 0.3333, 0.1471], ["N", 0.0, 0.5, 0.1592], ["N", 0.1667, 0.8333, 0.1592], ["N", 0.0, 0.0, 0.1592], ["N", 0.1667, 0.3333, 0.1592], ["N", 0.3333, 0.6667, 0.1592], ["N", 0.3333, 0.1667, 0.1592], ["N", 0.5, 0.5, 0.1592], ["N", 0.6667, 0.8333, 0.1592], ["N", 0.5, 0.0, 0.1592], ["N", 0.6667, 0.3333, 0.1592], ["N", 0.8333, 0.6667, 0.1592], ["N", 0.8333, 0.1667, 0.1592], ["Ga", 0.0, 0.5, 0.1961], ["Ga", 0.1667, 0.8333, 0.1961], ["Ga", 0.0, 0.0, 0.1961], ["Ga", 0.1667, 0.3333, 0.1961], ["Ga", 0.3333, 0.6667, 0.1961], ["Ga", 0.3333, 0.1667, 0.1961], ["Ga", 0.5, 0.5, 0.1961], ["Ga", 0.6667, 0.8333, 0.1961], ["Ga", 0.5, 0.0, 0.1961], ["Ga", 0.6667, 0.3333, 0.1961], ["Ga", 0.8333, 0.6667, 0.1961], ["Ga", 0.8333, 0.1667, 0.1961], ["N", 0.1667, 0.6667, 0.2082], ["N", 0.3333, 1.0, 0.2082], ["N", 0.1667, 0.1667, 0.2082], ["N", 0.3333, 0.5, 0.2082], ["N", 0.5, 0.8333, 0.2082], ["N", 0.5, 0.3333, 0.2082], ["N", 0.6667, 0.6667, 0.2082], ["N", 0.8333, 1.0, 0.2082], ["N", 0.6667, 0.1667, 0.2082], ["N", 0.8333, 0.5, 0.2082], ["N", 0.0, 0.8333, 0.2082], ["N", 1.0, 0.3333, 0.2082], ["H", 0.3333, 1.0, 0.2275], ["H", 0.1667, 0.1667, 0.2275], ["H", 0.3333, 0.5, 0.2275], ["H", 0.5, 0.8333, 0.2275], ["H", 0.6667, 0.6667, 0.2275], ["H", 0.6667, 0.1667, 0.2275], ["H", 0.8333, 0.5, 0.2275], ["H", 0.0, 0.8333, 0.2275], ["H", 1.0, 0.3333, 0.2275], ["O", 0.3146, 0.4071, 0.8672], ["Ba", 0.6356, 0.8976, 0.6774], ["O", 0.4992, 0.5365, 0.9622], ["O", 0.5855, 0.1508, 0.8492], ["O", 0.9845, 0.3145, 0.8443], ["O", 0.9305, 0.5374, 0.7876], ["Be", 0.8416, 0.5704, 0.769], ["Ba", 0.6363, 0.235, 0.6602], ["Ba", 0.9833, 0.2144, 0.6497], ["Be", 0.2791, 0.2524, 0.6464], ["Ba", 0.1117, 0.5364, 0.8699], ["Ba", 0.3196, 0.2845, 0.765], ["Ba", 0.253, 0.4613, 0.7168], ["O", 0.4771, 0.6247, 0.9007], ["O", 0.9811, 0.3111, 0.6048], ["O", 0.1239, 0.1914, 0.7363], ["O", 0.7332, 0.7178, 0.693], ["O", 0.3183, 0.7255, 0.8403], ["O", 0.171, 0.35, 0.5657], ["O", 0.5742, 0.7638, 0.6324], ["O", 0.8306, 0.7043, 0.775], ["Ba", 0.7479, 0.2345, 0.8863], ["O", 0.1577, 0.7966, 0.6621], ["Ba", 0.9274, 0.5716, 0.7055], ["O", 0.1181, 0.2663, 0.9634], ["Be", 0.4434, 0.5478, 0.8752], ["O", 0.0344, 0.4888, 0.5645], ["Ba", 0.7474, 0.6179, 0.8763], ["Ba", 0.0665, 0.1041, 0.586], ["Be", 0.3225, 0.0029, 0.7657], ["Ba", 0.2003, 0.5886, 0.6544], ["O", 0.5519, 0.6358, 0.8535], ["Ba", 0.8916, 0.598, 0.9388], ["O", 0.0475, 0.5248, 0.9635], ["O", 0.9968, 0.8444, 0.7092], ["O", 0.1466, 0.6174, 0.7256], ["O", 0.9202, 0.4092, 0.6651], ["Ba", 0.0267, 0.9275, 0.7527], ["Ba", 0.9249, 0.7681, 0.6492], ["Ba", 0.3041, 0.8567, 0.7041], ["Ba", 0.1288, 0.8553, 0.8869], ["O", 0.8804, 0.6885, 0.564], ["O", 0.4195, 0.2545, 0.6487], ["O", 0.1773, 0.6957, 0.9224], ["O", 0.1495, 0.8117, 0.9646], ["O", 0.1624, 0.8465, 0.5629], ["O", 0.3092, 0.1237, 0.5648], ["Ba", 0.5745, 0.2266, 0.7354], ["Ba", 0.6309, 0.6181, 0.7396], ["O", 0.6689, 0.3204, 0.569], ["O", 0.1768, 0.1574, 0.6262], ["Ba", 0.1772, 0.6306, 0.7709], ["O", 0.453, 0.3789, 0.7236], ["O", 0.1995, 0.0139, 0.8479], ["Be", 0.0167, 0.336, 0.5751], ["Ba", 0.0989, 0.0135, 0.9462], ["Ba", 0.8866, 0.2472, 0.9457], ["Ba", 0.5335, 0.8467, 0.8715], ["Ba", 0.1992, 0.1199, 0.6989], ["O", 0.8968, 0.1877, 0.5618], ["O", 0.499, 0.5304, 0.5669], ["O", 0.4005, 0.6767, 0.6873], ["O", 0.6273, 0.003, 0.911], ["Ba", 0.6657, 0.7858, 0.9367], ["O", 0.5565, 0.0017, 0.6332], ["Be", 0.0191, 0.7887, 0.5772], ["Ba", 0.6722, 0.0831, 0.5874], ["O", 0.7242, 0.9993, 0.9747], ["O", 0.2911, 0.0759, 0.9101], ["O", 0.2039, 0.8769, 0.7808], ["O", 0.8401, 0.7508, 0.9665], ["Be", 0.1767, 0.6881, 0.9537], ["Ba", 0.3657, 0.5473, 0.8211], ["O", 0.5621, 0.0782, 0.6967], ["O", 0.661, 0.8719, 0.5642], ["O", 0.6617, 0.3973, 0.9], ["Ba", 0.3788, 0.9815, 0.821], ["O", 0.3534, 0.5287, 0.7703], ["Ba", 0.7038, 0.7207, 0.5955], ["O", 0.0139, 0.3164, 0.9048], ["Ba", 0.0708, 0.1916, 0.8698], ["O", 0.4371, 0.9651, 0.563], ["O", 0.9152, 0.9757, 0.6763], ["O", 0.6942, 0.5265, 0.6249], ["Ba", 0.4145, 0.223, 0.8713], ["O", 0.7693, 0.4877, 0.7447], ["Ba", 0.5246, 0.5346, 0.6643], ["Ba", 0.5, 0.3378, 0.9384], ["Be", 0.4905, 0.8388, 0.6276], ["Be", 0.309, 0.9832, 0.565], ["Ba", 0.4144, 0.9623, 0.9397], ["O", 0.4542, 0.1191, 0.7786], ["O", 0.337, 0.7561, 0.6176], ["O", 0.9035, 0.8109, 0.9081], ["O", 0.7027, 0.3364, 0.9628], ["Ba", 0.8118, 0.3482, 0.8212], ["Ba", 0.3176, 0.634, 0.5786], ["Ba", 0.2851, 0.9603, 0.6278], ["Be", 0.8795, 0.8534, 0.6951], ["Ba", 0.2606, 0.4979, 0.9329], ["O", 0.2944, 0.0274, 0.738], ["Ba", 0.4765, 0.3368, 0.5962], ["Ba", 0.8796, 0.4854, 0.6012], ["O", 0.3417, 0.1316, 0.9657], ["Ba", 0.9881, 0.7567, 0.8144], ["O", 0.3307, 0.7132, 0.9641], ["O", 0.9216, 0.5789, 0.8504], ["O", 0.0131, 0.8328, 0.604], ["O", 0.24, 0.3404, 0.6648]]}, "structure_after_r2scan": {"lattice_angstrom": [[9.567, 5.524, 0.0], [-9.567, 5.524, 0.0], [0.0, 0.0, 52.97]], "sites_fractional": [["Ga", 0.9985, 0.4942, 0.5323], ["Ga", 0.1638, 0.8313, 0.5279], ["Ga", 0.999, 0.9995, 0.5219], ["Ga", 0.1648, 0.3368, 0.5318], ["Ga", 0.3329, 0.6661, 0.5195], ["Ga", 0.3326, 0.1662, 0.5307], ["Ga", 0.5032, 0.5062, 0.5329], ["Ga", 0.6665, 0.8355, 0.5317], ["Ga", 0.4952, 0.9961, 0.5301], ["Ga", 0.6689, 0.3301, 0.5347], ["Ga", 0.835, 0.6641, 0.5305], ["Ga", 0.8428, 0.1695, 0.5298], ["N", 0.1628, 0.6643, 0.5172], ["N", 0.331, 0.0001, 0.5167], ["N", 0.1677, 0.17, 0.5181], ["N", 0.3345, 0.4982, 0.5173], ["N", 0.5007, 0.8344, 0.5166], ["N", 0.5014, 0.3349, 0.5201], ["N", 0.6698, 0.6696, 0.5187], ["N", 0.8317, 0.9982, 0.5166], ["N", 0.6673, 0.1629, 0.5194], ["N", 0.833, 0.4957, 0.519], ["N", 0.9994, 0.8322, 0.5162], ["N", 0.0041, 0.3367, 0.5165], ["Ga", 0.1622, 0.6652, 0.4798], ["Ga", 0.3338, 0.0009, 0.4806], ["Ga", 0.1694, 0.1696, 0.4805], ["Ga", 0.3339, 0.4958, 0.4802], ["Ga", 0.5036, 0.8372, 0.4798], ["Ga", 0.5019, 0.3342, 0.4825], ["Ga", 0.667, 0.6669, 0.4819], ["Ga", 0.8308, 0.0, 0.48], ["Ga", 0.6671, 0.1676, 0.4821], ["Ga", 0.8325, 0.4979, 0.482], ["Ga", 0.999, 0.831, 0.4795], ["Ga", 0.0007, 0.3343, 0.4808], ["N", 0.0, 0.5, 0.4686], ["N", 0.1667, 0.8333, 0.4686], ["N", 0.0, 0.0, 0.4686], ["N", 0.1667, 0.3333, 0.4686], ["N", 0.3333, 0.6667, 0.4686], ["N", 0.3333, 0.1667, 0.4686], ["N", 0.5, 0.5, 0.4686], ["N", 0.6667, 0.8333, 0.4686], ["N", 0.5, 0.0, 0.4686], ["N", 0.6667, 0.3333, 0.4686], ["N", 0.8333, 0.6667, 0.4686], ["N", 0.8333, 0.1667, 0.4686], ["Ga", 0.0, 0.5, 0.4316], ["Ga", 0.1667, 0.8333, 0.4316], ["Ga", 0.0, 0.0, 0.4316], ["Ga", 0.1667, 0.3333, 0.4316], ["Ga", 0.3333, 0.6667, 0.4316], ["Ga", 0.3333, 0.1667, 0.4316], ["Ga", 0.5, 0.5, 0.4316], ["Ga", 0.6667, 0.8333, 0.4316], ["Ga", 0.5, 0.0, 0.4316], ["Ga", 0.6667, 0.3333, 0.4316], ["Ga", 0.8333, 0.6667, 0.4316], ["Ga", 0.8333, 0.1667, 0.4316], ["N", 0.1667, 0.6667, 0.4195], ["N", 0.3333, 1.0, 0.4195], ["N", 0.1667, 0.1667, 0.4195], ["N", 0.3333, 0.5, 0.4195], ["N", 0.5, 0.8333, 0.4195], ["N", 0.5, 0.3333, 0.4195], ["N", 0.6667, 0.6667, 0.4195], ["N", 0.8333, 1.0, 0.4195], ["N", 0.6667, 0.1667, 0.4195], ["N", 0.8333, 0.5, 0.4195], ["N", 0.0, 0.8333, 0.4195], ["N", 1.0, 0.3333, 0.4195], ["Ga", 0.1667, 0.6667, 0.3826], ["Ga", 0.3333, 1.0, 0.3826], ["Ga", 0.1667, 0.1667, 0.3826], ["Ga", 0.3333, 0.5, 0.3826], ["Ga", 0.5, 0.8333, 0.3826], ["Ga", 0.5, 0.3333, 0.3826], ["Ga", 0.6667, 0.6667, 0.3826], ["Ga", 0.8333, 1.0, 0.3826], ["Ga", 0.6667, 0.1667, 0.3826], ["Ga", 0.8333, 0.5, 0.3826], ["Ga", 0.0, 0.8333, 0.3826], ["Ga", 1.0, 0.3333, 0.3826], ["N", 0.0, 0.5, 0.3705], ["N", 0.1667, 0.8333, 0.3705], ["N", 0.0, 0.0, 0.3705], ["N", 0.1667, 0.3333, 0.3705], ["N", 0.3333, 0.6667, 0.3705], ["N", 0.3333, 0.1667, 0.3705], ["N", 0.5, 0.5, 0.3705], ["N", 0.6667, 0.8333, 0.3705], ["N", 0.5, 0.0, 0.3705], ["N", 0.6667, 0.3333, 0.3705], ["N", 0.8333, 0.6667, 0.3705], ["N", 0.8333, 0.1667, 0.3705], ["Ga", 0.0, 0.5, 0.3336], ["Ga", 0.1667, 0.8333, 0.3336], ["Ga", 0.0, 0.0, 0.3336], ["Ga", 0.1667, 0.3333, 0.3336], ["Ga", 0.3333, 0.6667, 0.3336], ["Ga", 0.3333, 0.1667, 0.3336], ["Ga", 0.5, 0.5, 0.3336], ["Ga", 0.6667, 0.8333, 0.3336], ["Ga", 0.5, 0.0, 0.3336], ["Ga", 0.6667, 0.3333, 0.3336], ["Ga", 0.8333, 0.6667, 0.3336], ["Ga", 0.8333, 0.1667, 0.3336], ["N", 0.1667, 0.6667, 0.3215], ["N", 0.3333, 1.0, 0.3215], ["N", 0.1667, 0.1667, 0.3215], ["N", 0.3333, 0.5, 0.3215], ["N", 0.5, 0.8333, 0.3215], ["N", 0.5, 0.3333, 0.3215], ["N", 0.6667, 0.6667, 0.3215], ["N", 0.8333, 1.0, 0.3215], ["N", 0.6667, 0.1667, 0.3215], ["N", 0.8333, 0.5, 0.3215], ["N", 0.0, 0.8333, 0.3215], ["N", 1.0, 0.3333, 0.3215], ["H", 0.3333, 1.0, 0.3022], ["H", 0.1667, 0.1667, 0.3022], ["H", 0.3333, 0.5, 0.3022], ["H", 0.5, 0.8333, 0.3022], ["H", 0.6667, 0.6667, 0.3022], ["H", 0.6667, 0.1667, 0.3022], ["H", 0.8333, 0.5, 0.3022], ["H", 0.0, 0.8333, 0.3022], ["H", 1.0, 0.3333, 0.3022], ["Ga", 0.0023, 0.5027, 0.998], ["Ga", 0.1651, 0.8272, 0.9991], ["Ga", 0.0057, 0.0003, 0.0085], ["Ga", 0.157, 0.3227, 0.9963], ["Ga", 0.3289, 0.6668, 0.9977], ["Ga", 0.3391, 0.1655, 0.9989], ["Ga", 0.4975, 0.509, 0.9966], ["Ga", 0.6753, 0.851, 0.0004], ["Ga", 0.5006, 0.999, 0.0066], ["Ga", 0.6724, 0.3401, 0.9968], ["Ga", 0.8322, 0.6823, 0.9982], ["Ga", 0.8174, 0.1438, 0.002], ["N", 0.1657, 0.6643, 0.0127], ["N", 0.3314, 0.9953, 0.0127], ["N", 0.1734, 0.1688, 0.0123], ["N", 0.3235, 0.4955, 0.0099], ["N", 0.4991, 0.8306, 0.0124], ["N", 0.5037, 0.3398, 0.01], ["N", 0.6627, 0.6747, 0.0114], ["N", 0.8413, 0.9986, 0.0161], ["N", 0.6652, 0.1698, 0.0127], ["N", 0.836, 0.5103, 0.01], ["N", 0.0049, 0.8335, 0.0134], ["N", 0.9882, 0.3237, 0.0099], ["Ga", 0.1667, 0.6659, 0.0486], ["Ga", 0.3309, 0.9991, 0.0495], ["Ga", 0.1704, 0.1705, 0.0494], ["Ga", 0.3321, 0.4994, 0.0472], ["Ga", 0.4988, 0.8301, 0.0495], ["Ga", 0.5016, 0.3357, 0.0473], ["Ga", 0.6656, 0.6668, 0.0481], ["Ga", 0.8328, 0.9995, 0.0517], ["Ga", 0.6678, 0.1697, 0.0497], ["Ga", 0.8343, 0.5018, 0.0474], ["Ga", 0.0002, 0.8303, 0.0499], ["Ga", 0.9996, 0.3333, 0.0476], ["N", 0.0, 0.5, 0.0611], ["N", 0.1667, 0.8333, 0.0611], ["N", 0.0, 0.0, 0.0611], ["N", 0.1667, 0.3333, 0.0611], ["N", 0.3333, 0.6667, 0.0611], ["N", 0.3333, 0.1667, 0.0611], ["N", 0.5, 0.5, 0.0611], ["N", 0.6667, 0.8333, 0.0611], ["N", 0.5, 0.0, 0.0611], ["N", 0.6667, 0.3333, 0.0611], ["N", 0.8333, 0.6667, 0.0611], ["N", 0.8333, 0.1667, 0.0611], ["Ga", 0.0, 0.5, 0.0981], ["Ga", 0.1667, 0.8333, 0.0981], ["Ga", 0.0, 0.0, 0.0981], ["Ga", 0.1667, 0.3333, 0.0981], ["Ga", 0.3333, 0.6667, 0.0981], ["Ga", 0.3333, 0.1667, 0.0981], ["Ga", 0.5, 0.5, 0.0981], ["Ga", 0.6667, 0.8333, 0.0981], ["Ga", 0.5, 0.0, 0.0981], ["Ga", 0.6667, 0.3333, 0.0981], ["Ga", 0.8333, 0.6667, 0.0981], ["Ga", 0.8333, 0.1667, 0.0981], ["N", 0.1667, 0.6667, 0.1101], ["N", 0.3333, 1.0, 0.1101], ["N", 0.1667, 0.1667, 0.1101], ["N", 0.3333, 0.5, 0.1101], ["N", 0.5, 0.8333, 0.1101], ["N", 0.5, 0.3333, 0.1101], ["N", 0.6667, 0.6667, 0.1101], ["N", 0.8333, 1.0, 0.1101], ["N", 0.6667, 0.1667, 0.1101], ["N", 0.8333, 0.5, 0.1101], ["N", 0.0, 0.8333, 0.1101], ["N", 1.0, 0.3333, 0.1101], ["Ga", 0.1667, 0.6667, 0.1471], ["Ga", 0.3333, 1.0, 0.1471], ["Ga", 0.1667, 0.1667, 0.1471], ["Ga", 0.3333, 0.5, 0.1471], ["Ga", 0.5, 0.8333, 0.1471], ["Ga", 0.5, 0.3333, 0.1471], ["Ga", 0.6667, 0.6667, 0.1471], ["Ga", 0.8333, 1.0, 0.1471], ["Ga", 0.6667, 0.1667, 0.1471], ["Ga", 0.8333, 0.5, 0.1471], ["Ga", 0.0, 0.8333, 0.1471], ["Ga", 1.0, 0.3333, 0.1471], ["N", 0.0, 0.5, 0.1592], ["N", 0.1667, 0.8333, 0.1592], ["N", 0.0, 0.0, 0.1592], ["N", 0.1667, 0.3333, 0.1592], ["N", 0.3333, 0.6667, 0.1592], ["N", 0.3333, 0.1667, 0.1592], ["N", 0.5, 0.5, 0.1592], ["N", 0.6667, 0.8333, 0.1592], ["N", 0.5, 0.0, 0.1592], ["N", 0.6667, 0.3333, 0.1592], ["N", 0.8333, 0.6667, 0.1592], ["N", 0.8333, 0.1667, 0.1592], ["Ga", 0.0, 0.5, 0.1961], ["Ga", 0.1667, 0.8333, 0.1961], ["Ga", 0.0, 0.0, 0.1961], ["Ga", 0.1667, 0.3333, 0.1961], ["Ga", 0.3333, 0.6667, 0.1961], ["Ga", 0.3333, 0.1667, 0.1961], ["Ga", 0.5, 0.5, 0.1961], ["Ga", 0.6667, 0.8333, 0.1961], ["Ga", 0.5, 0.0, 0.1961], ["Ga", 0.6667, 0.3333, 0.1961], ["Ga", 0.8333, 0.6667, 0.1961], ["Ga", 0.8333, 0.1667, 0.1961], ["N", 0.1667, 0.6667, 0.2082], ["N", 0.3333, 1.0, 0.2082], ["N", 0.1667, 0.1667, 0.2082], ["N", 0.3333, 0.5, 0.2082], ["N", 0.5, 0.8333, 0.2082], ["N", 0.5, 0.3333, 0.2082], ["N", 0.6667, 0.6667, 0.2082], ["N", 0.8333, 1.0, 0.2082], ["N", 0.6667, 0.1667, 0.2082], ["N", 0.8333, 0.5, 0.2082], ["N", 0.0, 0.8333, 0.2082], ["N", 1.0, 0.3333, 0.2082], ["H", 0.3333, 1.0, 0.2275], ["H", 0.1667, 0.1667, 0.2275], ["H", 0.3333, 0.5, 0.2275], ["H", 0.5, 0.8333, 0.2275], ["H", 0.6667, 0.6667, 0.2275], ["H", 0.6667, 0.1667, 0.2275], ["H", 0.8333, 0.5, 0.2275], ["H", 0.0, 0.8333, 0.2275], ["H", 1.0, 0.3333, 0.2275], ["O", 0.2967, 0.395, 0.883], ["Ba", 0.6098, 0.894, 0.6802], ["O", 0.4968, 0.5353, 0.9627], ["O", 0.5885, 0.1447, 0.8485], ["O", 0.0474, 0.3589, 0.8393], ["O", 0.8922, 0.5162, 0.7866], ["Be", 0.8054, 0.5511, 0.7675], ["Ba", 0.6075, 0.228, 0.6592], ["Ba", 0.955, 0.206, 0.6523], ["Be", 0.2462, 0.2303, 0.6473], ["Ba", 0.088, 0.5405, 0.8748], ["Ba", 0.2706, 0.273, 0.769], ["Ba", 0.2258, 0.4479, 0.7149], ["O", 0.4892, 0.6439, 0.9028], ["O", 0.9856, 0.3037, 0.6054], ["O", 0.0825, 0.169, 0.7384], ["O", 0.7046, 0.7056, 0.695], ["O", 0.2948, 0.7439, 0.8484], ["O", 0.173, 0.3513, 0.566], ["O", 0.5826, 0.7697, 0.6331], ["O", 0.7947, 0.6847, 0.7742], ["Ba", 0.7183, 0.2235, 0.889], ["O", 0.1468, 0.7951, 0.6596], ["Ba", 0.8873, 0.5596, 0.7013], ["O", 0.1155, 0.2642, 0.9635], ["Be", 0.4279, 0.5409, 0.8802], ["O", 0.0297, 0.4852, 0.5657], ["Ba", 0.7358, 0.6221, 0.8755], ["Ba", 0.0707, 0.1119, 0.5898], ["Be", 0.2831, 0.9888, 0.7671], ["Ba", 0.1813, 0.5823, 0.6544], ["O", 0.5065, 0.5952, 0.8547], ["Ba", 0.8863, 0.5992, 0.9373], ["O", 0.0398, 0.5212, 0.9638], ["O", 0.9774, 0.8339, 0.706], ["O", 0.1071, 0.5944, 0.7206], ["O", 0.8882, 0.4031, 0.6587], ["Ba", 0.9919, 0.9056, 0.7513], ["Ba", 0.9424, 0.8281, 0.6494], ["Ba", 0.2692, 0.8451, 0.7034], ["Ba", 0.1395, 0.8695, 0.8836], ["O", 0.8786, 0.6896, 0.5636], ["O", 0.3926, 0.2481, 0.6426], ["O", 0.1679, 0.6872, 0.9229], ["O", 0.146, 0.8075, 0.9649], ["O", 0.1634, 0.8423, 0.563], ["O", 0.3034, 0.1198, 0.565], ["Ba", 0.5367, 0.2141, 0.7371], ["Ba", 0.5933, 0.6003, 0.7402], ["O", 0.6707, 0.3158, 0.5689], ["O", 0.1156, 0.1, 0.6357], ["Ba", 0.1361, 0.6131, 0.7669], ["O", 0.407, 0.358, 0.7273], ["O", 0.2005, 0.0523, 0.85], ["Be", 0.0165, 0.3352, 0.5758], ["Ba", 0.0943, 0.0027, 0.9447], ["Ba", 0.8835, 0.2505, 0.9461], ["Ba", 0.5252, 0.8439, 0.8707], ["Ba", 0.1746, 0.1163, 0.7014], ["O", 0.899, 0.1848, 0.5621], ["O", 0.4994, 0.5352, 0.5664], ["O", 0.3779, 0.6648, 0.6865], ["O", 0.6176, 0.9922, 0.9123], ["Ba", 0.6651, 0.7949, 0.9362], ["O", 0.5501, 0.9988, 0.6333], ["Be", 0.0179, 0.7888, 0.5766], ["Ba", 0.676, 0.0857, 0.5881], ["O", 0.7178, 0.9998, 0.9752], ["O", 0.3041, 0.0765, 0.9093], ["O", 0.1696, 0.8611, 0.7828], ["O", 0.8432, 0.7581, 0.967], ["Be", 0.169, 0.6807, 0.9537], ["Ba", 0.3056, 0.5379, 0.8236], ["O", 0.5254, 0.0738, 0.696], ["O", 0.657, 0.8705, 0.5644], ["O", 0.6675, 0.4147, 0.9023], ["Ba", 0.3601, 0.9888, 0.8218], ["O", 0.3044, 0.5177, 0.7737], ["Ba", 0.71, 0.7236, 0.5956], ["O", 0.9775, 0.3107, 0.9033], ["Ba", 0.0649, 0.1972, 0.8699], ["O", 0.4383, 0.9676, 0.5635], ["O", 0.8783, 0.9751, 0.6811], ["O", 0.6814, 0.5197, 0.6231], ["Ba", 0.4163, 0.2437, 0.8714], ["O", 0.7403, 0.4767, 0.7422], ["Ba", 0.5107, 0.5386, 0.6614], ["Ba", 0.4912, 0.3347, 0.9386], ["Be", 0.4918, 0.8369, 0.6281], ["Be", 0.3076, 0.9816, 0.5651], ["Ba", 0.407, 0.9531, 0.9392], ["O", 0.4083, 0.1148, 0.7797], ["O", 0.3367, 0.746, 0.6185], ["O", 0.9123, 0.8149, 0.9073], ["O", 0.6969, 0.3341, 0.963], ["Ba", 0.8215, 0.3419, 0.8224], ["Ba", 0.3202, 0.6351, 0.5787], ["Ba", 0.2815, 0.9527, 0.6258], ["Be", 0.8487, 0.8416, 0.6963], ["Ba", 0.2618, 0.4956, 0.9316], ["O", 0.2558, 0.001, 0.7388], ["Ba", 0.4853, 0.3411, 0.5949], ["Ba", 0.8833, 0.4873, 0.6069], ["O", 0.3354, 0.1268, 0.9659], ["Ba", 0.9519, 0.7333, 0.8127], ["O", 0.3242, 0.7053, 0.9643], ["O", 0.899, 0.5657, 0.85], ["O", 0.0122, 0.8394, 0.6026], ["O", 0.2205, 0.3324, 0.6649]]}, "definitions": "The barrier for holes is the channel's valence edge less the insulator's, and that for electrons is the insulator's conduction edge less the channel's. By our own rule, the glass's valence edge passes over one filled level for every 20 anions, which in oxides usually puts it 0.2 to 0.7 eV under the highest, and with nitrogen can put it further. Its conduction edge passes over up to as many empty levels that are spread over fewer than ten atoms.", "run_times": ["r²SCAN and HSE06 on the channel's crystal (4 atoms): 11 s on 16 vCPUs (Intel Xeon).", "melt, quench and vibrations of the glass with PET-MAD, 6 runs (100 atoms): 1,616 to 1,736 s each on 4 vCPUs (AMD EPYC).", "r²SCAN relaxation of the glass in the DFT code, 6 runs (100 atoms): 328 to 1,529 s each on 16 vCPUs (AMD EPYC, Intel Xeon).", "levels of the glass in the DFT code, once with HSE06 and twice with dielectric-dependent PBE0, 6 runs (100 atoms): 386 to 642 s each on 16 vCPUs (AMD EPYC, Intel Xeon).", "melt and quench of the insulator on the channel with PET-MAD, 10 runs (277 atoms): 682 to 1,529 s each on 16 vCPUs (AMD EPYC, Intel Xeon).", "r²SCAN relaxation of the stack in the DFT code, 10 runs (367 atoms): 481 to 1,798 s each on 16 vCPUs (AMD EPYC, Intel Xeon)."]}